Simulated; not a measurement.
{"formula": "PdPtAl3", "space_group": "P3m1", "property": "relaxed structure and formation energy", "method": {"name": "r²SCAN", "program": "dft", "known_error": "On alloys and other crystals with few anions or none in our tests, it missed measured formation enthalpies by 0.05 eV per atom and volumes by 1.5% on average. Its competing phases and elements may have used any of our builds. Put on one zero, their energies agreed within 0.13 meV per atom in nine of ten, but about one magnetic run in fifty ended in another state."}, "notes": ["A learned potential took the relaxation's first steps, and DFT finished it. No distortion of lower symmetry was looked for, except any that an order of spins or orbitals brings, so the crystal may be unstable against one.", "The values with spin–orbit coupling rest on a further run, with no atom moved. All the others leave it out.", "The hull is built from a list of measured and predicted phases of these elements, in the same method. Most of those were relaxed by a learned potential and then loosely by DFT, which in a few left the potential's cell as it was.", "In our tests the cohesive energies of 22 transition metals missed by 0.4 eV per atom on average, and a compound carries its elements' errors in proportion.", "The states at the Fermi level are averaged over about 0.1 eV.", "A label such as Al1 counts that element's sites, in the structure's order.", "The formation energy is relative to fcc Pd (ferromagnetic in r²SCAN, unlike the real metal; the moments lower that metal by about 10 meV per Pd atom), fcc Pt and fcc Al.", "Our list of phases has no other structure of this formula, so none was compared."], "structure": {"cell": {"a": 4.216, "c": 5.172}, "sites": [["Pd", "1a", 0, 0, 0], ["Pt", "1b", "1/3", "2/3", 0.3224], ["Al", "1a", 0, 0, 0.5152], ["Al", "1b", "1/3", "2/3", 0.808], ["Al", "1c", "2/3", "1/3", 0.1738]], "relaxed_in": "r²SCAN", "before_relaxation": {"source": "a calculated one from the Open Quantum Materials Database", "space_group": "P3m1", "cell": {"a": 4.242, "c": 5.205}, "sites": [["Pd", "1a", 0, 0, 0], ["Pt", "1b", "1/3", "2/3", 0.3232], ["Al", "1a", 0, 0, 0.5161], ["Al", "1b", "1/3", "2/3", 0.8082], ["Al", "1c", "2/3", "1/3", 0.1727]]}}, "values": {"formation_energy_eV_per_atom": -0.949, "energy_above_hull_meV_per_atom": 1, "cohesive_energy_eV_per_atom": 5.06, "band_gap_eV": 0.0, "states_at_fermi_level_per_eV_per_atom": 0.17, "unenhanced_sommerfeld_coefficient_mJ_per_K2_per_mol_of_atoms": 0.41, "density_g_per_cm3": 7.98, "volume_Å3_per_atom": 15.92, "magnetic_order": "none", "formation_energy_with_spin_orbit_eV_per_atom": -0.943, "band_gap_with_spin_orbit_eV": 0.0, "states_at_fermi_level_with_spin_orbit_per_eV_per_atom": 0.17, "dimensions_of_bonding": 3, "is_polar": true, "nearest_neighbours_Å": {"Pd–Al": 2.51, "Pt–Al": 2.51}, "neighbours": {"Pd": "8 Al at 2.51 to 2.66 Å and 3 Pt at 2.95 Å", "Pt": "8 Al at 2.51 to 2.66 Å and 3 Pd at 2.95 Å", "Al1": "2 Pd at 2.51 and 2.66 Å, 3 Pt at 2.63 Å and 6 Al (3 at 2.87 and 3 at 3.01 Å)", "Al2": "2 Pt at 2.51 and 2.66 Å, 3 Pd at 2.63 Å and 6 Al (3 at 2.87 and 3 at 3.08 Å)", "Al3": "3 Pt at 2.55 Å, 3 Pd at 2.59 Å and 6 Al (3 at 3.01 and 3 at 3.08 Å)"}, "lowest_mixture_of_other_formulas": [{"formula": "PtAl2", "space_group": "Fm-3m", "share_of_atoms": 0.6, "formation_energy_eV_per_atom": -0.966, "structure_is_from": "the Materials Project"}, {"formula": "PdAl", "space_group": "P2_13", "share_of_atoms": 0.4, "formation_energy_eV_per_atom": -0.926, "structure_is_from": "the Materials Project"}], "energy_above_that_mixture_meV_per_atom": 1}, "notes_on_the_results": {"notes": ["The relaxed crystal is itself among the listed phases, one from OQMD.", "No lower state came from starting with parallel spins."]}, "run_times": {"relaxation_and_ground_state": ["The learned potential PET-MAD, first guess at the structure, which DFT may not use (5 atoms): 13 s on 4 vCPUs (AMD EPYC).", "r²SCAN single point, 5 runs (5 atoms): from 6 s (144 k-points, spin-polarised) to 10 s (1,152 k-points) on 4 vCPUs (AMD EPYC), summing to 40 s.", "r²SCAN relaxation (5 atoms, 525 k-points, 5 steps): 11 s on 4 vCPUs (AMD EPYC).", "r²SCAN relaxation (5 atoms, 1,152 k-points, 4 steps): 8 s on 16 vCPUs (AMD EPYC).", "r²SCAN single point with band energies (5 atoms, 800 k-points, bands at 330 k-points): 15 s on 4 vCPUs (AMD EPYC).", "r²SCAN single point with density of states (5 atoms, 288 k-points, 2,304-point k-mesh for the density of states): 12 s on 4 vCPUs (AMD EPYC).", "r²SCAN+SOC single point with density of states (5 atoms, 288 k-points, 2,304-point k-mesh for the density of states): 12 s on 16 vCPUs (AMD EPYC).", "Together these used 11 vCPU-minutes."]}}